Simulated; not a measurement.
{"formula": "Cs3Sn2(SO4)2Cl3", "space_group": "C2/m", "property": "band gap", "method": {"name": "HSE06, without phonons or spin–orbit coupling, but for the values that name the coupling", "program": "dft", "known_error": "In our tests on 31 oxides and halides of Zn, Cd, Ga, In, Ge, Sn or Sb, HSE06's gap was nearly always narrower than the measured one, by 0.55 eV on average."}, "notes": ["The change that spin–orbit coupling makes to the gap is from HSE06 made self-consistent with it.", "Coordinates of k are in the reciprocal axes of the conventional cell."], "values": {"band_gap_eV": 3.97, "gap_type": "indirect", "valence_top_at": "zone-boundary point k = (0.5, 0.5, −0.5)", "conduction_bottom_at": "zone-boundary point k = (1, 0, −0.5)", "least_direct_gap_eV": 4.37, "least_direct_gap_at": "zone-boundary point k = (1, 0, −0.5)", "band_gap_with_spin_orbit_eV": 3.94, "least_direct_gap_with_spin_orbit_eV": 4.33}, "structure": {"cell": {"a": 22.462, "b": 5.24, "c": 7.326, "beta": 97}, "sites": [["Cs", "2a", 0, 0, 0], ["Cs", "4i", 0.2043, 0, 0.2422], ["Sn", "4i", 0.4171, 0, 0.4105], ["S", "4i", 0.1674, 0, 0.7339], ["Cl", "2c", 0, 0, 0.5], ["Cl", "4i", 0.4109, 0, 0.7512], ["O", "4i", 0.1219, 0, 0.8599], ["O", "4i", 0.2287, 0, 0.8274], ["O", "8j", 0.16, 0.2305, 0.6091]], "relaxed_in": "r²SCAN", "starting_structure": "a calculated one from the Open Quantum Materials Database"}, "ground_state": {"method": "r²SCAN", "program": "dft", "energy_above_hull_meV_per_atom": 46, "band_gap_eV": 3.41, "band_gap_with_spin_orbit_eV": 3.37, "magnetic_order": "none"}, "run_times": {"this_property": ["HSE06 single point with band energies, 2 runs (18 atoms, 15 k-points): 23 s (bands at 2 k-points) and 27 s (bands at 6 k-points) on 16 vCPUs (Intel Xeon).", "HSE06+SOC single point with band energies (18 atoms, 15 k-points, bands at 2 k-points): 55 s on 32 vCPUs (AMD EPYC).", "Together these used 43 vCPU-minutes."]}}